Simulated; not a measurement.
{"formula": "C9H12ClCuN5O6", "space_group": "P-1", "property": "magnetic ground state among collinear orders", "method": {"name": "r²SCAN+rVV10", "program": "dft", "known_error": "On insulators without a U in our tests, it told rightly whether a magnet has a net moment or is an antiferromagnet in 124 of 135, missed measured ordered moments by 0.4 μB on average, and gave an order to 9 of 22 that really have none. Its competing phases and elements may have used any of our builds. Put on one zero, their energies agreed within 0.13 meV per atom in nine of ten, but about one magnetic run in fifty ended in another state."}, "notes": ["The moments are spins alone, and a site's is that within a sphere whose radius is about 0.4 of its atom's shortest bond.", "A label such as Cu1 counts that element's sites, in the structure's order.", "Without a U, the gap in r²SCAN+rVV10 of a compound with moments on an open d shell can be several times too narrow."], "caution": "Some of these results are doubtful; see the notes after them.", "values": {"magnetic_order": "ferrimagnetic", "kind_of_order_is_decided_in_this_method": true, "net_moment_μB_per_formula_unit": 0.0, "site_moments_μB": {"Cu1": 0.65, "Cu2": -0.65, "N1": 0.04, "N4": -0.04}, "list_of_orders": [{"order": "spins opposed in all of the Cu1–Cu2 pairs at 3.37 Å, all at 6.39 Å and all of the Cu1–Cu1 pairs at 15.76 Å", "energy_meV_per_magnetic_atom": -54}, {"order": "spins opposed in all of the Cu1–Cu2 pairs at 3.37 Å, none at 6.39 Å and all of the Cu1–Cu1 pairs at 15.76 Å", "energy_meV_per_magnetic_atom": -54}, {"order": "the ground state's order (spins opposed in all of the Cu1–Cu2 pairs at 3.37 Å, all at 6.39 Å and none of the Cu1–Cu1 pairs at 15.76 Å)", "energy_meV_per_magnetic_atom": -54}, {"order": "parallel spins", "energy_meV_per_magnetic_atom": 0}]}, "structure": {"cell": {"a": 6.745, "b": 6.991, "c": 15.762, "alpha": 85.49, "beta": 86.89, "gamma": 65.42}, "sites": [["Cu", "1a", 0, 0, 0], ["Cu", "1d", 0.5, 0, 0], ["C", "2i", 0.0492, 0.1445, 0.8178], ["C", "2i", 0.06, 0.214, 0.6361], ["C", "2i", 0.0643, 0.234, 0.544], ["C", "2i", 0.0607, 0.2636, 0.3683], ["C", "2i", 0.1314, 0.7086, 0.5866], ["C", "2i", 0.1276, 0.7249, 0.4985], ["C", "2i", 0.254, 0.2099, 0.4967], ["C", "2i", 0.2542, 0.2226, 0.4087], ["C", "2i", 0.3808, 0.1216, 0.8156], ["O", "2i", 0.1253, 0.6572, 0.9318], ["O", "2i", 0.2768, 0.9218, 0.0525], ["O", "2i", 0.2733, 0.3462, 0.0526], ["O", "2i", 0.42, 0.7274, 0.7455], ["O", "2i", 0.413, 0.5994, 0.286], ["O", "2i", 0.4622, 0.5191, 0.1535], ["N", "2i", 0.1198, 0.1009, 0.8959], ["N", "2i", 0.2101, 0.16, 0.7654], ["N", "2i", 0.2295, 0.1841, 0.6781], ["N", "2i", 0.3278, 0.0868, 0.8945], ["N", "2i", 0.4852, 0.4621, 0.2329], ["H", "2i", 0.0934, 0.773, 0.3333], ["H", "2i", 0.1099, 0.8344, 0.2012], ["H", "2i", 0.185, 0.542, 0.9766], ["H", "2i", 0.1407, 0.3332, 0.0752], ["H", "2i", 0.2488, 0.6345, 0.893], ["H", "2i", 0.279, 0.6749, 0.6204], ["H", "2i", 0.2749, 0.7042, 0.4615], ["H", "2i", 0.3381, 0.779, 0.0776], ["H", "2i", 0.3386, 0.3872, 0.0978], ["H", "2i", 0.4012, 0.1803, 0.53], ["H", "2i", 0.3998, 0.2035, 0.371], ["H", "2i", 0.4668, 0.8781, 0.2081], ["Cl", "2i", 0.0593, 0.2836, 0.2576]], "relaxed_in": "r²SCAN+rVV10", "starting_structure": "a measured one from the Crystallography Open Database"}, "ground_state": {"method": "r²SCAN+rVV10", "program": "dft", "energy_above_hull_meV_per_atom": 378}, "notes_on_the_results": {"notes": ["By their coarse meshes of k-points, the list's energies can be several meV off.", "Its opposed Cu moments are equal, as in an antiferromagnet, and it counts as ferrimagnetic only because no symmetry relates their sites. Spins are opposed in all of the Cu1–Cu2 pairs at 3.37 Å.", "This is the lowest state found from 13 collinear starts. The list's distances and energies, per Cu, are from rougher runs with fewer k-points, on the structure relaxed from parallel spins. With the two compared states relaxed and with the full k-points, this state lies 59 meV per Cu below parallel spins. The list leaves out further states, from −54 up."]}}